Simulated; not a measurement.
{"formula": "Na2NbO3F", "space_group": "P4/nmm", "property": "relaxed structure and formation energy", "method": {"name": "r²SCAN", "program": "dft", "known_error": "On oxides and halides in our tests, it missed measured formation enthalpies by 0.07 eV per atom and volumes by 1% on average. Its competing phases and elements may have used any of our builds. Put on one zero, their energies agreed within 0.13 meV per atom in nine of ten, but about one magnetic run in fifty ended in another state."}, "notes": ["A learned potential took the relaxation's first steps, and DFT finished it. No distortion of lower symmetry was looked for, except any that an order of spins or orbitals brings, so the crystal may be unstable against one.", "The hull is built from a list of measured and predicted phases of these elements, in the same method. Most of those were relaxed by a learned potential and then loosely by DFT, which in a few left the potential's cell as it was.", "In our tests the cohesive energies of 22 transition metals missed by 0.4 eV per atom on average, and a compound carries its elements' errors in proportion.", "A label such as Na1 counts that element's sites, in the structure's order.", "The formation energy is relative to bcc Na, bcc Nb, O₂ molecules and F₂ molecules.", "Our list of phases has no other structure of this formula, so none was compared.", "The gap in r²SCAN is typically 20 to 30% too narrow, by our tests."], "structure": {"origin_choice": 2, "cell": {"a": 3.913, "c": 12.127}, "sites": [["Na", "2c", 0.25, 0.25, 0.0949], ["Na", "2c", 0.25, 0.25, 0.3977], ["Nb", "2c", 0.25, 0.25, 0.7583], ["O", "2c", 0.25, 0.25, 0.9083], ["O", "4f", 0.75, 0.25, 0.2614], ["F", "2c", 0.25, 0.25, 0.5784]], "relaxed_in": "r²SCAN", "before_relaxation": {"source": "a calculated one from the Open Quantum Materials Database", "space_group": "P4/nmm", "origin_choice": 2, "cell": {"a": 3.916, "c": 12.084}, "sites": [["Na", "2c", 0.25, 0.25, 0.0948], ["Na", "2c", 0.25, 0.25, 0.3981], ["Nb", "2c", 0.25, 0.25, 0.7589], ["O", "2c", 0.25, 0.25, 0.9117], ["O", "4f", 0.75, 0.25, 0.2621], ["F", "2c", 0.25, 0.25, 0.5765]]}}, "values": {"formation_energy_eV_per_atom": -2.745, "energy_above_hull_meV_per_atom": 57, "cohesive_energy_eV_per_atom": 5.31, "band_gap_eV": 2.29, "gap_is_direct": false, "least_direct_gap_eV": 3.13, "density_g_per_cm3": 3.68, "volume_Å3_per_atom": 13.26, "magnetic_order": "none", "dimensions_of_bonding": 3, "is_polar": false, "nearest_neighbours_Å": {"Nb–O": 1.82, "Nb–F": 2.18, "Na–F": 2.19, "Na–O": 2.26}, "neighbours": {"Na1": "9 O (1 at 2.26, 4 at 2.77 and 4 at 2.81 Å)", "Na2": "5 F (1 at 2.19 and 4 at 2.78 Å) and 4 O at 2.56 Å", "Nb": "5 O (1 at 1.82 and 4 at 1.97 Å) and 1 F at 2.18 Å [NbO₅F octahedron, uneven bonds, angles 83 to 97°]", "O1": "1 Nb at 1.82 Å and 5 Na (1 at 2.26 and 4 at 2.77 Å)", "O2": "2 Nb at 1.97 Å (166° apart) and 4 Na (2 at 2.56 and 2 at 2.81 Å)", "F": "1 Nb at 2.18 Å and 5 Na (1 at 2.19 and 4 at 2.78 Å)"}, "shortest_distances_of_other_pairs_Å": {"Na–Nb": 3.29, "Na–Na": 3.6, "Nb–Nb": 3.91}, "lowest_mixture_of_other_formulas": [{"formula": "NaNbO3", "space_group": "R3c", "share_of_atoms": 0.714, "formation_energy_eV_per_atom": -2.741, "structure_is_from": "the Materials Project"}, {"formula": "NaF", "space_group": "Fm-3m", "share_of_atoms": 0.286, "formation_energy_eV_per_atom": -2.951, "structure_is_from": "the Materials Project"}], "energy_above_that_mixture_meV_per_atom": 57}, "notes_on_the_results": {"notes": ["Through its 9 O, Na1 shares faces with 5 Na and 4 Nb, edges with 4 Na, and corners with 8 Na and 1 Nb. Through its 4 O and 5 F, Na2 shares faces with 5 Na and 4 Nb, edges with 4 Na, and corners with 8 Na and 1 Nb. Through its 5 O and 1 F, Nb shares faces with 8 Na, and corners with 2 Na and 4 Nb (Nb–O–Nb 166°).", "No moments survive from a start with parallel spins.", "The band gap is indirect, from M to Γ. The least direct gap lies at Γ."]}, "run_times": {"relaxation_and_ground_state": ["The learned potential PET-MAD, first guess at the structure, which DFT may not use (14 atoms): 38 s on 4 vCPUs (AMD EPYC).", "r²SCAN single point, 2 runs (14 atoms): 8 s (50 k-points, spin-polarised) and 9 s (196 k-points) on 4 vCPUs (Intel Xeon).", "r²SCAN relaxation (14 atoms, 50 k-points, 7 steps): 13 s on 4 vCPUs (Intel Xeon).", "r²SCAN single point with band energies, 2 runs (14 atoms, 50 k-points): 10 s (bands at 6 k-points) and 13 s (bands at 45 k-points) on 4 vCPUs (Intel Xeon).", "Together these used 6.1 vCPU-minutes."]}}